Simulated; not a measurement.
{"formula": "ZnAlAsSe", "space_group": "R3m", "property": "surface energy and band edges", "of": {"face": "(0 1 -1 5)", "terminations": ["Al, with As at 0.36 Å beneath it as cut", "Se, with Zn at 0.27 Å beneath it as cut"]}, "method": {"name": "r²SCAN on a slab", "program": "dft"}, "notes": ["The cut breaks 2.9 Al–As (2.44 Å), 2.9 Zn–As (2.42 Å) and 2.9 Zn–Se (2.49 Å) bonds per nm², for the two new faces together.", "The slab's two sides differ, so its energy and stress are their means, and any pair of numbers is in the order of the terminations.", "The slab is bare and stoichiometric. A learned potential (PET-OMat) chose its cut.", "The remaining notes are on the crystal's structure and ground state.", "The gap in r²SCAN is typically 20 to 30% too narrow, by our tests."], "caution": "Some of these results are doubtful; see the notes after them.", "structure": {"cell": {"a": 4.011, "c": 19.629}, "sites": [["Zn", "3a", 0, 0, 0], ["Al", "3a", 0, 0, 0.496], ["As", "3a", 0, 0, 0.1234], ["Se", "3a", 0, 0, 0.6205]], "relaxed_in": "r²SCAN", "starting_structure": "a calculated one, made by putting other elements into a structure from the Materials Project or the Crystallography Open Database and relaxing it with the learned potential PET-OMat", "slab": {"atoms": 32, "thickness_A": 20.8, "surface_cell": {"a": 4.01, "b": 8.96, "gamma": 77.1}}}, "values": {"mean_surface_energy_J_per_m2": null, "ionisation_energy_eV": null, "electron_affinity_eV": null}, "ground_state": {"method": "r²SCAN", "program": "dft", "energy_above_hull_meV_per_atom": 1, "magnetic_order": "none"}, "notes_on_the_results": {"notes": ["As cut, the slab has an electric field inside, from a polar cut or from charge that passes between its sides, and it wasn't relaxed. Another termination of this face needn't have one. Such a field tilts a slab's levels, and makes its energy depend on its thickness. So its figures are unreliable, and none is given as a value."], "on_the_method": {"known_error": "None applies, since it gives no value."}}, "run_times": {"this_property": ["The learned potential PET-OMat, first guess at the structure, which DFT may not use (4 atoms): 8 s on 4 vCPUs (AMD EPYC).", "The learned potential PET-OMat, screening and relaxations of candidate slabs, 5 runs (at most 128 atoms): from 31 s (1 face) to 2.1 min (12 faces) on 16 vCPUs, summing to 4.8 min.", "r²SCAN relaxation in a fixed cell, 2 runs (9 k-points, cell with vacuum): 25 s (28 atoms, 4 steps) and 34 s (40 atoms, 5 steps) on 16 vCPUs (AMD EPYC).", "r²SCAN single point, 10 runs: from 4 s (4 atoms, 108 k-points) to 98 s (4 atoms, 2,450 k-points) on 4 vCPUs (AMD EPYC), summing to 4.5 min.", "r²SCAN single point, 10 runs: from 22 s (40 atoms, 9 k-points, cell with vacuum) to 3.9 min (56 atoms, 49 k-points, cell with vacuum) on 16 vCPUs (AMD EPYC), summing to 15 min.", "r²SCAN single point with band energies (40 atoms, 9 k-points, bands at 20 k-points, cell with vacuum): 52 s on 16 vCPUs (AMD EPYC).", "r²SCAN single point with band energies (4 atoms, 108 k-points, bands at 1 k-point): 3 s on 4 vCPUs (AMD EPYC).", "HSE06 single point (4 atoms, 108 k-points): 9 s on 16 vCPUs (AMD EPYC).", "HSE06 single point (28 atoms, 4 k-points, cell with vacuum): 4.2 min on 16 vCPUs (AMD EPYC).", "Together these used 7.2 vCPU-hours.", "These runs were for 6 cuts of its faces together."]}}